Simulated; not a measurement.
{"formula": "Y3Cu8Al3", "space_group": "Immm", "property": "Bader charges", "method": {"name": "r²SCAN, with Bader's analysis of the density", "program": "our DFT code", "known_error": "In our tests on over 100 crystals, our DFT code's and VASP's mean charges of an element differed by 0.01 e in the median, and by about 0.3 e at most, in perchlorates, where our DFT code's match a calculation with all the electrons."}, "notes": ["Sites are numbered by element in the order of the structure's list, and are given only where an element's atoms differ by 0.05 e or more.", "A Bader charge is not an oxidation state: in a salt it's usually smaller, and in an alloy it also counts how the atoms share the space.", "Our own script averages the atoms' charges, and gives any maximum of the density on a bond between two like atoms of a non-metal or metalloid to those atoms.", "Electrons between the atoms, as in an electride, count as an atom's unless the density has a maximum there."], "values": {"mean_charges_e": {"Y": 1.7, "Cu": -0.95, "Al": 0.84}, "charges_of_unlike_sites_e": {"Cu1": -1.03, "Cu2": -0.88, "Al1": 0.72, "Al2": 0.9}, "mean_basin_volumes_Å3": {"Y": 15.2, "Cu": 18.2, "Al": 12.2}}, "structure": {"cell": {"a": 4.166, "b": 8.743, "c": 12.513}, "sites": [["Y", "2a", 0, 0, 0], ["Y", "4i", 0, 0, 0.2946], ["Cu", "8l", 0, 0.2844, 0.1288], ["Cu", "8l", 0, 0.3548, 0.3316], ["Al", "2d", 0.5, 0, 0.5], ["Al", "4h", 0, 0.2091, 0.5]], "relaxed_in": "r²SCAN", "starting_structure": "a calculated one from the Alexandria database"}, "ground_state": {"method": "r²SCAN", "program": "our DFT code", "energy_above_hull_meV_per_atom": 61, "magnetic_order": "none"}, "run_times": {"this_property": ["Our DFT code, r²SCAN single point with Bader charges (14 atoms, 400 k-points): 24 s on 16 vCPUs (Intel Xeon)."]}}